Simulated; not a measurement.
{"formula": "LiRhO2", "space_group": "Fd-3m", "property": "effective masses", "method": {"name": "r²SCAN without spin–orbit coupling or phonons, as the bare bands' conductivity masses, averaged over each edge's carriers at 300 K", "program": "The DFT code and BoltzTraP2 26.3.1"}, "notes": ["The distance to the next band is the least at one k-point, among the states within 0.1 eV of the edge.", "Coordinates of k are in the reciprocal axes of the conventional cell.", "The remaining notes are on the crystal's structure and ground state.", "A real form can lie above another if it is made at high pressure or temperature. DFT can also misrank two forms, as r²SCAN puts rutile above anatase, and hcp Co above bcc.", "In our tests on compounds of Rh, Ir, Pd, Pt or Au with oxygen or a halogen, the gap in r²SCAN was typically 30 to 50% narrower than HSE06's, which may itself be too wide."], "caution": "Some of these results are doubtful; see the notes after them.", "structure": {"origin_choice": 2, "cell": {"a": 8.479}, "sites": [["Li", "16c", 0, 0, 0], ["Rh", "16d", 0.5, 0.5, 0.5], ["O", "32e", 0.2571, 0.2571, 0.2571]], "relaxed_in": "r²SCAN", "starting_structure": "a calculated one from the Materials Project"}, "values": {"electron_mass_mₑ": 1.2, "electron_density_of_states_mass_mₑ": 3.6, "effective_density_of_conduction_states_at_300_K_per_cm3": 1.7e+20, "conduction_bottom_at": "near k = (0.95, 0, 0)", "distance_to_the_next_conduction_band_eV": 0.0, "hole_mass_mₑ": 7.6, "hole_density_of_states_mass_mₑ": 17, "effective_density_of_valence_states_at_300_K_per_cm3": 1.8e+21, "valence_top_at": "near k = (0.95, 0, 0)", "distance_to_the_next_valence_band_eV": 0.0}, "ground_state": {"method": "r²SCAN", "program": "dft", "energy_above_hull_meV_per_atom": 8, "magnetic_order": "none"}, "notes_on_the_results": {"notes": ["Two bands meet at the valence top.", "The gap of these bands, 1.85 eV, is well under HSE06's with spin–orbit coupling, 3.37, but HSE06 can overstate the gaps of such compounds, so either may be the nearer.", "The remaining notes are on the crystal's structure and ground state.", "The crystal lies 8 meV per atom above another structure of this formula, a measured one (COD 1008161) in space group R-3m."], "on_the_method": {"known_error": "We have no test on bands as narrow as its holes', whose masses depend strongly on the functional, and whose real carriers often hop as small polarons."}}, "run_times": {"this_property": ["r²SCAN single point with band energies, 2 runs (16 atoms, 4×4×4 k-mesh): 9 s (bands at 20 k-points) and 9 s (bands at 18 k-points) on 4 vCPUs (AMD EPYC).", "r²SCAN single point with band energies, 4 runs (16 atoms, 4×4×4 k-mesh): from 10 s (bands at 124 k-points) to 15 s (bands at 320 k-points) on 16 vCPUs, summing to 50 s.", "BoltzTraP2, band interpolation and Boltzmann transport (16 atoms, 8 bands, 242 irreducible k-points): 18 s on 4 vCPUs (AMD EPYC).", "Together these used 16 vCPU-minutes."]}}